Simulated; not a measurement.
{"formula": "Lu2ZrO5", "space_group": "Cmcm", "property": "point defect", "of": {"defect": "interstitial Lu"}, "method": {"name": "r²SCAN supercell at one k-point, searched from several starting structures in PBEsol, corrected for its size, and set against HSE06's band edges", "program": "VASP 6.6.1, with our DFT code for the band edges and the permittivity, and pydefect 0.10.1 for the correction"}, "notes": ["Charges from +3 to −3 were calculated, in a supercell of 80 atoms whose images lie 10.8 Å apart. There, at one mean-value k-point, away from Γ, VASP relaxed 20 defect structures with PBEsol, and then, with r²SCAN, the best at each charge that the defect held. A relaxation stops, often at its first step in the second functional, once it is predicted to gain under 4 meV more in the first or 8 meV in the second, and that gain is counted. One that runs out of steps may have up to 50 meV left. The size correction (after Kumagai and Oba) uses a static permittivity of 9.3 to 15.4 by axis.", "The remaining notes are on the crystal's structure and ground state.", "The gap in r²SCAN is typically 20 to 30% too narrow, by our tests."], "structure": {"cell": {"a": 4.059, "b": 10.937, "c": 10.772}, "sites": [["Lu", "8f", 0, 0.1397, 0.0641], ["Zr", "4c", 0, 0.8201, 0.25], ["O", "4c", 0, 0.2556, 0.25], ["O", "8f", 0, 0.0481, 0.6182], ["O", "8f", 0, 0.2948, 0.5828]], "relaxed_in": "r²SCAN", "starting_structure": "a calculated one, made by putting other elements into a structure from the Materials Project or the Crystallography Open Database and relaxing it with the learned potential PET-OMat"}, "values": {"host_band_gap_eV": 5.8, "stable_charges": [3, 1, 0, -1], "transition_levels": [{"charges": "+3/+1", "above_valence_band_eV": 4.49, "below_conduction_band_eV": 1.31}, {"charges": "+1/0", "above_valence_band_eV": 5.2, "below_conduction_band_eV": 0.6}, {"charges": "0/-1", "above_valence_band_eV": 5.45, "below_conduction_band_eV": 0.35}], "formation_energy_with_fermi_level_at_valence_band_top_eV": {"+3": -10.48, "+2": -5.86, "+1": -1.5, "0": 3.7, "-1": 9.15, "-2": 15.03, "-3": 21.2}, "formation_energy_with_fermi_level_in_mid_gap_eV": -1.78, "growth_for_these_energies": {"favours_the_defect": "most", "chemical_potentials_from_elements_at_0_K_eV": {"Lu": -1.35}, "in_equilibrium_with": ["the phases into which the crystal would decompose, in its place", "solid Lu₂O₃ from the Materials Project", "solid Lu₄Zr₃O₁₂ from the Materials Project", "solid ZrO (structure by analogy)"]}, "opposite_growth": {"chemical_potentials_from_elements_at_0_K_eV": {"Lu": -8.0}, "in_equilibrium_with": ["the phases into which the crystal would decompose, in its place", "O₂ gas at 1000 K and 1 bar", "solid Lu₂O₃ from the Materials Project"], "adds_to_formation_energy_eV": 6.65}, "unpaired_electrons": {"+3": 0, "+1": 0, "0": 1, "-1": 2}, "capture_of_a_carrier": {"charge_before": 1, "captures": "hole", "zero_phonon_line_eV": 4.36, "relaxation_energy_eV": 1.04, "mean_phonon_energy_meV": 51, "huang_rhys_factor": null, "classical_barrier_to_nonradiative_capture_eV": 2.64, "emission_peak_if_radiative_eV": 3.32, "emission_width_at_300_K_eV": 0.63}}, "ground_state": {"method": "r²SCAN", "program": "our DFT code", "energy_above_hull_meV_per_atom": 37, "magnetic_order": "none"}, "notes_on_the_results": {"notes": ["Aligned by the mean electrostatic potential, HSE06's valence-band top lies 0.92 eV below r²SCAN's, and its conduction-band bottom 0.33 eV above r²SCAN's, whose gap is 4.55 eV with the supercell's settings. Unless it is said below, a deep level stays put while those edges move, so its depth changes by that edge's shift.", "The level (+3/+1) takes more than one electron at once (negative U), and there the charge +2 lies 0.13 eV higher.", "At a charge of +3, it has 6 O at 2.27 Å. At a charge of +1, it has 6 O at 2.29 to 2.49 Å, and one O atom has moved 0.7 Å away from it. At a charge of 0, with one unpaired electron and 55% of the atoms' spin on one Lu and one Zr, it has 6 O at 2.32 to 2.58 Å, and one O atom has moved 0.7 Å away from it. At a charge of −1, with two unpaired electrons and 70% of the atoms' spin on two Zr and one Lu, it has 6 O at 2.32 to 2.63 Å and 1 Zr at 2.84 Å, and one O atom has moved 1.0 Å away from it.", "These energies put the crystal 37 meV per atom above its competing phases of other formulas, so it is taken as level with them, which narrows the chemical potentials' range or fixes them. From its element at 0 K, whatever else that would form, it costs 1.35 eV less.", "At a charge of +1 the defect can capture a hole from the valence-band top, which frees 4.36 eV. The atoms then move, by 8.6 amu^½ Å in mass-weighted distance, and give 1.04 eV to phonons, so the emission peaks at 3.32 eV. Of that relaxation, 0.31 eV is the correction for the cell's size, mostly for the ions' polarisation beyond it. The motion and its forces are only those within the cell. By the forces that set off that motion, the phonons' mean energy is 51 meV, and so the Huang–Rhys factor is 20. That makes the band 0.55 eV wide at half its height in the cold, and 0.63 eV at 300 K. The two states' parabolas cross 2.6 eV up, which is the classical barrier to capture without light. Any error in HSE06's gap passes into these energies. This capture is at the level (+2/+1), 4.36 eV above the valence-band top and 1.44 eV below the conduction-band bottom. That isn't among the levels above, since the state at a charge of +2 misses being stable by 0.13 eV where it comes nearest. In that state, with one unpaired electron and 69% of the atoms' spin on one Lu and two Zr, it has 7 O at 2.32 to 2.45 Å. Stiff modes rule the phonons' mean energy, and far softer ones the atoms' motion, so that Huang–Rhys factor can't be trusted. In our tests in GaN, this method's emission peaks were 0.15 to 0.9 eV too low.", "O₂ is taken as no richer than at 1000 K and 1 bar, and all else is at 0 K. With the Fermi level less than 3.49 eV above the valence-band top its energy is below zero, so it would form until it had pushed the Fermi level back.", "The size correction reaches 1.7 eV, so the energy at a charge of +3 is less sure. By this method, the last electron at a charge of −1 is bound hardly more deeply, if at all, than one that traps itself in the perfect crystal, which gains 0.21 eV with its self-interaction avoided. So it may belong or pass to the host, and that charge may not be stable. Each charge's spin was chosen at a k-point that splits degenerate levels, and in PBEsol unless another came close there, so a higher one may be the true one. Only its likeliest places were calculated, so a lower one may have been missed. Only the nearest neighbours are listed, so longer bonds may be left out. HSE06 often makes so wide a gap too narrow, by a few tenths of an eV or, in the widest, by over 2 eV, so levels may lie further from one edge or both than is given, and one just inside the true gap may be missed. The edges' error also passes into the formation energies of charged states, and of those with a shallow or localised carrier."], "on_the_method": {"known_error": "This sort of defect wasn't checked systematically, but donors' levels deeper than 0.1 eV were 0.4 eV from measured ones on average, and anion vacancies' 0.6 eV; formation energies were 0.5 eV off for Schottky and Frenkel pairs, nearly all in halides, and a like calculation of neutral oxygen vacancies was 0.8 eV off."}}, "run_times": {"this_property": ["Our DFT code, r²SCAN single point (16 atoms, 48 k-points): 6 s on 4 vCPUs (AMD EPYC 9R45).", "Our DFT code, HSE06 single point with band energies (16 atoms, 24 k-points, bands at 3 k-points): 78 s on 16 vCPUs (AMD EPYC).", "Our DFT code, r²SCAN single point with band energies (16 atoms, 96 k-points, bands at 4 k-points): 17 s on 4 vCPUs (AMD EPYC).", "Our DFT code, r²SCAN DFPT Γ-point phonons, permittivity and Born charges with their ground state (16 atoms, 48 k-points, further k-points of its own for the field's response): 3.4 min on 4 vCPUs (Intel Xeon Platinum 8488C).", "pydefect, finite-size charge corrections, 26 runs: 2 to 3 s each on 4 vCPUs, summing to 70 s.", "Its runs, timed or not, include those on the perfect crystal, and any on an element, but not those behind its hull of competing phases."]}}